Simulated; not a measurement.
{"title": "Selective deposition: a molecule's loss from a full layer of AcOH [acetic acid] on wurtzite CoO(0001) with 5.7 bridging OH per nm² (a model of cobalt's native oxide), by H₂ [hydrogen]", "notation": "A star marks what is bound to the surface. Where an atom or a bond is called the face's, it may be the layer's.", "scope": "Only a few sorts of loss were searched, and “the by-product” is whatever leaves the layer. No other isomer of what leaves was searched.", "series": [{"series": "Selective deposition: a molecule's loss from a layer of AcOH [acetic acid] on each surface, by H₂ [hydrogen]", "what_changes": "the surface"}, {"series": "Selective deposition: a molecule's loss from a layer of each inhibitor on wurtzite CoO(0001) with 5.7 bridging OH per nm² (a model of cobalt's native oxide), by H₂ [hydrogen]", "what_changes": "the inhibitor"}, {"series": "Selective deposition: a molecule's loss from a layer of AcOH [acetic acid] on wurtzite CoO(0001) with 5.7 bridging OH per nm² (a model of cobalt's native oxide), by each co-reactant", "what_changes": "the co-reactant"}], "method": {"slab": "The slab was cut from the bulk crystal, with 3 bilayers, an OH across each pair of top Co, and H on half of its back's O, so that every Co is Co(II) with four bonds. The whole slab was relaxed, and its lowest bilayer then held. An anneal with a learned potential moved half of the OH to other pairs, which r²SCAN+rVV10 found lower. Its moments are opposed, in the lowest collinear order that a search found, and its lattice is kept hexagonal. It carries a layer of C₂H₃O₂ from AcOH, held by O–Co bonds, in place of some of the face's OH (AcOH + OH* → C₂H₃O₂* + H₂O), with 8 in the cell, or 5.7 per nm². Learned potentials proposed that packing, and it's full by our own criterion. For each sort of loss up to three molecules were tried, from the half that the potential finds better held (or the nearest pairs, for a disulfide), and the easiest is given. A weaker one may go sooner, and the last ones later. For this record DFT relaxed all but the 40 held atoms of the slab's 160 (Co₄₈C₁₆H₃₂O₆₄), in a periodic cell of 12.74 by 12.74 Å at 120° (1.40 nm²) that is 27.5 Å high.", "dft": "Plane-wave PAW DFT in our DFT code, with a cutoff of 540 eV (around which the plane waves fade out), the Γ point alone, Gaussian smearing of 0.01 eV and a dipole correction. Each gas is one molecule in a box, at the same cutoff. Structures were converged on r²SCAN+rVV10's own forces, to 0.03 eV/Å unless a doubt says otherwise, by our optimiser, in which a learned potential only chooses the next point. Each energy is then a single point with a search for lower electronic states, magnetic ones included. That search keeps the slab's magnetic order. The values in HSE06-D3(BJ), optB88-vdW and rev-vdW-DF2 are such single points on r²SCAN+rVV10's structures, and not those methods' own minima or saddles. ωB97M-V was run only where r²SCAN+rVV10 gives the slab a gap of over 1.2 eV in all the states concerned.", "search_for_poses": "The bound state is the lowest unreacted one that the searches for reactions met, so only places near the reacting sites were tried.", "search_for_reactions": "The sorts of reaction were chosen by rule, from the molecule's groups and the face's sites. Each was searched with the potential PET-MAD (PET-MAD-S 1.6, learned from r²SCAN without spin), with D3(BJ) added, from many docked starts at a few sites of each kind, by climbing from half-made bonds and by driving them. DFT followed the likeliest paths of the likeliest sorts, going by their tops and by how firmly their products are held. A product is its own path's, and a lower one may lie at another site. A saddle has a negative curvature in DFT, and was followed down on both sides. No barrier was searched for between the gas, the bound state and a path's own start. A lower path, or another reaction altogether, may exist.", "warnings": "The optimiser's points go through the program's interface for dynamics, which can warn of a trajectory's energy whenever the search jumps to an unrelated structure. A real change of electronic state at a given structure shows against its single point, and is then listed as a doubt.", "states": "All of these are r²SCAN+rVV10's, unless a key names another method. An atom's number is its place in the cell, and a bonded neighbour is any atom within about 1.3 times the sum of the covalent radii, which at a saddle can be a mere contact. Energies count from the surface before the step, with any arriving gas far away. An imaginary wavenumber is from DFT's curvature along a direction that the optimiser's model gave, so its size is a lower limit. Atoms' moments are Hirshfeld's. A slab's gap and edges are those of the whole thin slab at its k-points, surface states and underside included, so they aren't the material's own. Where a molecule has no bound empty level, its LUMO is a state of its box. The dipole is the whole cell's, and is positive where its positive end is on top. Lists of vibrations hold the other atoms still, and so can give a smaller imaginary one. Positions are those of the molecule and the atoms that hold it, with the vacuum along +z."}, "known_errors": ["This method's transition states missed our check against measurements: r²SCAN+rVV10 put 18 of 19, mostly of small molecules on silicon and metals, lower against the gas than experiments do, and was off by 0.38 eV on average (76% of their mean size, or 3.7 decades in a rate at 250 °C), and rev-vdW-DF2 by 0.30 eV (59%). A second check judged r²SCAN+rVV10's mean errors by pass marks that we fixed beforehand. Its measurements are mostly of small molecules, and its desorptions mostly of weakly bound ones, near 200 K. The 55 free-energy barriers to desorption from metals were 22% off, mostly too high, which passes, but is no better than guessing one value for all (rev-vdW-DF2 was 30% off, mostly too low, and misses). Without Au and Ag r²SCAN+rVV10's error is 32%, which would miss. The 31 on bare oxides and graphite were 18% off, which passes (rev-vdW-DF2 was 29% off, and misses). The 20 prefactors of desorption were 1.5 decades off, mostly too high, which only just passes, but is no better than guessing one value for all. The 16 free-energy barriers to a first reaction on metals were 26% off, mostly too low, which misses (rev-vdW-DF2 was 26% off, mostly too low, and misses). The 14 free-energy barriers to a layer's decomposition on metals were 51% off, mostly too high, which misses, and is no better than guessing one value for all (rev-vdW-DF2 was 50% off, and misses). The worst was four times too high, in a perfect layer that left its fragments no free site, and 3 more layers gave no value. The 10 chances that a precursor reacts at a collision were 4.2 decades off, too high in 8, which misses, and is no better than guessing one value for all (rev-vdW-DF2 was 4.0 decades off, too high in 8, and misses). About half of those references are our estimates from the dose that saturates a face, whereas the calculation is for its best site. The 12 chances that H₂ or CH₄ reacts at a collision with a metal were 1.6 decades off, too high in 12, which passes (rev-vdW-DF2 was 1.0 decades off, too high in 10, and passes). The 43 full layers' densities were 27% off, which misses. On metals the outcome was right for 42 of 43 molecules that react on heating, and 18 of 27 that leave whole, which misses. Another 5 of its slowest cases hadn't ended. No rate was checked for a precursor of Mo, Ru or Hf, on a native oxide, or for any precursor on a layer.", "Four cases with cobalt's spin, three of them on its oxide, were repeated in VASP as r²SCAN+rVV10 single points. Of their 14 energies, 12 agree within 0.03 eV (by 1% of their mean size, on average). The other two are 0.4 and 1.1 eV higher in VASP (32% and 24%), which kept another spin in the first, and probably another electronic state in the second. Two repeats on the metal didn't finish.", "Outside the rates, energies are electronic ones, extrapolated to no smearing, with no zero-point, thermal or entropy terms and no spin–orbit coupling. They hold for this slab and coverage, and the slab's size wasn't varied for this case.", "The layer is one small, perfect patch, and its neighbours' rearranging adds noise to every energy. A molecule beside a gap, a step or an earlier loss may go much sooner. One that has made further bonds to the face or to its neighbours, which this layer leaves out, may go much later.", "These are calculated steps on ideal slabs, and no forecast of whether or where a film grows, even where the methods agree. A rule that we built on such steps called 22 of 50 published cases of selective deposition rightly (44%), where always saying “no selectivity” gets 25.", "On the cobalt oxide, rev-vdW-DF2 and optB88-vdW nearly close the slab's gap (to 0.1 and 0.2 eV, against 0.9 in r²SCAN+rVV10 and 2.6 in HSE06-D3(BJ)), so their values there deserve less trust. For two layers' loss by heat they put the products 0.4 to 1.1 eV (18 to 36%) below r²SCAN+rVV10's, where HSE06-D3(BJ) put them 0.3 eV above."], "doubts": ["A real native oxide is disordered, has the metal beneath it, and is closer to Co(OH)₂ and rock-salt CoO, whose Co has six bonds. Wurtzite stands in for those because a rock-salt slab had several orbital states within about 0.1 eV, between which repeated runs differed. No Hubbard U is applied to Co."], "binding": {"value": {"quantity": "adsorption energy, which is negative where it binds. With its sign turned it's the barrier to desorption, if none lies in the way of adsorption", "eV": {"r²SCAN+rVV10": -0.08, "HSE06-D3(BJ)": -0.1, "optB88-vdW": -0.11, "rev-vdW-DF2": -0.08}, "agreement": "The slab's 4 methods with dispersion agree on the sign, and span 0.03 eV, about a value near zero."}, "held_by": "no bond or hydrogen bond, going by distances", "shortest_distances_Å": {"its H to the face's H": 2.44}, "states": {"the surface alone": {"bonded_neighbours_Å": {"H158": "C154 1.09"}, "bader_charges_e": {"H158": 0.02}, "moments_muB": {"cell": 0.0, "Co85": -2.52, "Co86": 2.52, "Co88": 2.51, "Co87": -2.51}, "gap_eV": {"r²SCAN+rVV10": 1.03, "HSE06-D3(BJ)": 2.74}, "band_edges_from_the_vacuum_eV": {"r²SCAN+rVV10": {"highest_filled": -3.92, "lowest_empty": -2.89}, "HSE06-D3(BJ)": {"highest_filled": -5.12, "lowest_empty": -2.38}}, "dipole_e_Å": -0.48}, "the free molecule": {"bonded_neighbours_Å": {"H161": "H162 0.74", "H162": "H161 0.74"}, "bader_charges_e": {"H161": 0.0, "H162": 0.0}, "homo_lumo_gap_eV": {"r²SCAN+rVV10": 10.91, "HSE06-D3(BJ)": 11.49}}, "the bound molecule": {"bonded_neighbours_Å": {"H158": "C154 1.09", "H161": "H162 0.75", "H162": "H161 0.75"}, "bader_charges_e": {"H158": 0.02, "H161": 0.06, "H162": -0.06, "sum over the atoms from the gas": 0.0}, "moments_muB": {"cell": 0.0, "Co85": -2.52, "Co86": 2.52, "Co81": 2.51, "Co84": -2.51}, "gap_eV": {"r²SCAN+rVV10": 1.03, "HSE06-D3(BJ)": 2.74}, "dipole_e_Å": -0.5}}, "vibrations": {"method": "r²SCAN+rVV10, harmonic, with imaginary wavenumbers written as negative", "moving_atoms": "H2", "zero_point_energy_less_the_reactants_eV": 0.07, "wavenumbers_per_cm": [4364, 332, 293, 229, 200, 152]}, "positions_Å": "C154 12.54 -2.13 16.79; H158 12.29 -1.15 17.20; H161 11.05 0.94 16.63; H162 11.01 0.92 17.37"}, "reactions": [{"sort": "the group's replacement by the co-reactant", "equation": "C₂H₃O₂* + H₂ → AcOH + H*", "reacting_bonds": {"where_the_path's_search_began": "at a Co atom bonded to four O, for the third molecule that was tried", "bonds_to_form": ["H162–O136", "H161–Co92"], "bonds_to_break": ["H161–H162"], "bonds_free_to_break_or_stay": ["O135–Co91", "O136–Co92"]}, "outcome": "Two saddles were found on the path.", "doubts": ["Some of these results are doubtful; see the notes after them."], "values": [{"quantity": "barrier, from the bound molecule to the highest saddle", "eV": {"r²SCAN+rVV10": 0.89, "HSE06-D3(BJ)": 0.96, "optB88-vdW": 0.93, "rev-vdW-DF2": 0.89}, "agreement": "The slab's 4 methods with dispersion span 0.07 eV, or 8% of r²SCAN+rVV10's value."}, {"quantity": "energy of the highest saddle, from the reactants apart", "eV": {"r²SCAN+rVV10": 0.81, "HSE06-D3(BJ)": 0.86, "optB88-vdW": 0.82, "rev-vdW-DF2": 0.81}, "agreement": "The slab's 4 methods with dispersion agree on the sign, and span 0.05 eV, or 6% of r²SCAN+rVV10's value."}, {"quantity": "reaction energy with all the products on the surface, from the reactants apart", "eV": {"r²SCAN+rVV10": 0.57, "HSE06-D3(BJ)": 0.57, "optB88-vdW": 0.53, "rev-vdW-DF2": 0.5}, "agreement": "The slab's 4 methods with dispersion agree on the sign, and span 0.07 eV, or 12% of r²SCAN+rVV10's value."}, {"quantity": "reaction energy with the by-product in the gas, from the reactants apart", "eV": {"r²SCAN+rVV10": 2.08, "HSE06-D3(BJ)": 2.03, "optB88-vdW": 1.77, "rev-vdW-DF2": 1.48}, "agreement": "The slab's 4 methods with dispersion agree on the sign, and span 0.60 eV, or 29% of r²SCAN+rVV10's value."}, {"quantity": "desorption energy of the by-product, which includes the surface's relaxation afterwards, with no barrier searched for", "eV": {"r²SCAN+rVV10": 1.51, "HSE06-D3(BJ)": 1.46, "optB88-vdW": 1.24, "rev-vdW-DF2": 0.98}, "agreement": "The slab's 4 methods with dispersion agree on the sign, and span 0.53 eV, or 35% of r²SCAN+rVV10's value."}], "states": [{"state": "the path's start", "is": "a minimum", "energy_eV": 0.53, "lengths_Å": {"H162–O136": 2.67, "H161–Co92": 1.79, "H161–H162": 0.79, "O135–Co91": 1.95, "O136–Co92": 3.56}, "other_bonds_since_the_reactants": "Co83–O128, Co87–O136 and Co92–H162 formed"}, {"state": "saddle 1", "is": "a saddle", "energy_eV": 0.81, "lengths_Å": {"H162–O136": 1.84, "H161–Co92": 1.75, "H161–H162": 0.79, "O135–Co91": 1.93, "O136–Co92": 3.2}, "angles_deg": {"H161–H162–O136": 166, "Co92–O136–H162": 29, "H162–H161–Co92": 82, "O136–Co92–H161": 55}, "imaginary_wavenumber_per_cm": 45, "bonded_neighbours_Å": {"Co91": "O135 1.93, O76 1.95, O75 1.97, O71 1.97", "Co92": "H161 1.75, H162 1.82, O72 1.91, O76 1.91, O73 1.92", "O135": "C134 1.28, Co91 1.93", "O136": "C134 1.24", "H161": "H162 0.79, Co92 1.75", "H162": "H161 0.79, Co92 1.82"}, "bader_charges_e": {"Co91": 1.29, "Co92": 1.21, "O135": -1.24, "O136": -1.28, "H161": -0.1, "H162": 0.12}, "moments_muB": {"cell": 0.0, "Co86": 2.53, "Co85": -2.52, "Co87": -2.52, "Co88": 2.52}, "gap_eV": {"r²SCAN+rVV10": 1.03, "HSE06-D3(BJ)": 2.74}, "dipole_e_Å": -0.53}, {"state": "intermediate 1", "is": "a minimum", "energy_eV": 0.65, "lengths_Å": {"H162–O136": 2.11, "H161–Co92": 1.77, "H161–H162": 0.79, "O135–Co91": 1.94, "O136–Co92": 3.7}, "other_bonds_since_the_reactants": "Co92–H162 formed"}, {"state": "saddle 2", "is": "a saddle", "energy_eV": 0.74, "lengths_Å": {"H162–O136": 1.42, "H161–Co92": 1.67, "H161–H162": 0.9, "O135–Co91": 1.91, "O136–Co92": 3.55}, "angles_deg": {"H161–H162–O136": 157, "Co92–O136–H162": 13, "H162–H161–Co92": 114, "O136–Co92–H161": 30}, "imaginary_wavenumber_per_cm": 491, "bonded_neighbours_Å": {"Co91": "O135 1.91, O76 1.93, O75 1.95, O71 1.97", "Co92": "H161 1.67, O76 1.93, O73 1.93, O72 1.93", "O135": "C134 1.27, Co91 1.91", "O136": "C134 1.26", "H161": "H162 0.90, Co92 1.67", "H162": "H161 0.90"}, "bader_charges_e": {"Co91": 1.3, "Co92": 1.18, "O135": -1.26, "O136": -1.22, "H161": -0.34, "H162": 0.37}, "moments_muB": {"cell": 0.0, "Co86": 2.53, "Co85": -2.52, "Co93": 2.52, "Co95": 2.52}, "gap_eV": {"r²SCAN+rVV10": 1.04, "HSE06-D3(BJ)": 2.75}, "dipole_e_Å": -0.59}, {"state": "the path's end", "is": "a minimum", "energy_eV": 0.57, "lengths_Å": {"H162–O136": 1.04, "H161–Co92": 1.6, "H161–H162": 1.34, "O135–Co91": 1.95, "O136–Co92": 3.72}, "bonded_neighbours_Å": {"Co91": "O76 1.91, O75 1.95, O135 1.95, O71 1.96", "Co92": "H161 1.60, O73 1.95, O72 1.96, O76 1.96", "O135": "C134 1.23, Co91 1.95", "O136": "H162 1.04, C134 1.30", "H161": "Co92 1.60", "H162": "O136 1.04"}, "bader_charges_e": {"Co91": 1.29, "Co92": 1.11, "O135": -1.27, "O136": -1.21, "H161": -0.45, "H162": 0.58}, "moments_muB": {"cell": 0.0, "Co86": 2.53, "Co85": -2.52, "Co84": -2.51, "Co88": 2.51}, "gap_eV": {"r²SCAN+rVV10": 1.04, "HSE06-D3(BJ)": 2.74}, "dipole_e_Å": -0.42}, {"state": "the surface after the step", "is": "a minimum", "lengths_Å": {"H161–Co92": 1.75}, "bonded_neighbours_Å": {"Co91": "H161 1.77, O76 1.92, O71 1.96, O75 1.98", "Co92": "H161 1.75, O76 1.93, O72 1.94, O73 1.95", "H161": "Co92 1.75, Co91 1.77"}, "bader_charges_e": {"Co91": 1.14, "Co92": 1.14, "H161": -0.43}, "moments_muB": {"cell": 0.0, "Co95": 2.52, "Co90": 2.52, "Co87": -2.52, "Co85": -2.52}, "gap_eV": {"r²SCAN+rVV10": 1.03, "HSE06-D3(BJ)": 2.7}, "band_edges_from_the_vacuum_eV": {"r²SCAN+rVV10": {"highest_filled": -3.97, "lowest_empty": -2.94}, "HSE06-D3(BJ)": {"highest_filled": -5.12, "lowest_empty": -2.41}}, "dipole_e_Å": -0.53, "other_bonds_since_the_reactants": "Co91–H161 formed"}, {"state": "the leaving gas", "is": "a molecule of C₂H₄O₂", "lengths_Å": {"H162–O136": 0.97}, "bonded_neighbours_Å": {"O135": "C134 1.20", "O136": "H162 0.97, C134 1.36", "H162": "O136 0.97"}, "bader_charges_e": {"O135": -1.23, "O136": -1.15, "H162": 0.59}, "homo_lumo_gap_eV": {"r²SCAN+rVV10": 6.05, "HSE06-D3(BJ)": 7.23}}], "vibrations_at_its_top": {"method": "r²SCAN+rVV10, harmonic, with imaginary wavenumbers written as negative", "moving_atoms": "C2H5O3", "zero_point_energy_less_the_reactants_eV": 0.12, "wavenumbers_per_cm": [3637, 3140, 3114, 3039, 1594, 1469, 1461, 1404, 1345, 1261, 1047, 1022, 1014, 945, 792, 683, 604, 538, 484, 482, 469, 301, 263, 210, 144, 120, 103, 81, 71, -11]}, "positions_Å": {"saddle 1": "O71 1.50 6.42 12.32; O72 0.06 9.22 12.20; O73 1.61 11.87 12.12; O75 4.80 6.35 12.19; O76 3.24 9.07 12.19; Co91 3.19 7.25 12.88; Co92 1.69 10.06 12.74; C133 2.61 6.54 16.91; C134 2.62 7.13 15.52; O135 3.43 6.60 14.69; O136 1.85 8.06 15.23; H137 1.76 5.86 16.96; H138 2.47 7.32 17.66; H139 3.51 5.97 17.10; H161 1.94 10.54 14.41; H162 1.93 9.76 14.52", "the surface after the step": "O71 1.54 6.39 12.30; O72 0.04 9.18 12.14; O73 1.59 11.69 12.22; O75 4.62 6.46 12.30; O76 3.44 9.23 11.98; Co91 3.04 7.55 12.81; Co92 1.77 9.82 12.74; H161 2.15 8.59 13.93"}, "notes_on_the_results": {"doubts": ["The path's start lies 0.61 eV above the adsorbed complex. No path up to it was converged, so a higher saddle may lie there.", "At saddle 1 none of the step's own bonds is clearly forming or breaking: each is either well beyond a bond's length or little changed by the unstable mode, in which O136 moves most. So it's either a very loose saddle or that of another motion on the way, such as a group's turning. Values that rest on it are this path's, and a better path may lie lower."]}}], "rates": {"about": "Rates are by transition-state theory, from each named method's energies on r²SCAN+rVV10's structures, with a value for each temperature. The spread is the range of the methods' logarithms. rev-vdW-DF2 and optB88-vdW are close kin, so their agreement shows little. Gases are ideal, with their translation, rigid rotation, symmetry number and spin. Calculated vibrations are r²SCAN+rVV10's harmonic ones, of the whole molecule and of the surface's light atoms that it engages. A small imaginary one counts as real, and any under 50 cm⁻¹ is raised to that. Every site is taken to cover 0.2 nm², to match the calculated one, to ignore its neighbours and to trap each molecule that strikes it while it's empty. Desorption follows from that by detailed balance. “At once” marks a constant over kT/h, about 10¹³ s⁻¹, where this theory fails and no spread is given. A reaction's rate is how fast an unreacted site is converted for good, if that were its only reaction. A layer's group that leaves as a molecule counts as lost only once it's in the gas. The rate includes the wait for a molecule, so it can't exceed the collisions, and methods that all reach that limit may still differ on the barrier. Tunnelling, other conformers and a weakly bound molecule's free gliding are left out, so the spread isn't the whole error. These are single steps on an ideal face, and not rates of growth.", "celsius": [150, 250, 350, 450], "gas_pressure_Pa": 10, "log10_collisions_with_a_site_per_second": [5.3, 5.2, 5.2, 5.1], "the_whole_molecule": {"vibrations": "calculated", "entropy_of_adsorption_J_per_mol_K_at_250_C_and_1_bar": -86, "desorption": {"log10_rate_constant_per_second": {"r²SCAN+rVV10": ["at once", "at once", "at once", "at once"], "rev-vdW-DF2": ["at once", "at once", "at once", "at once"], "optB88-vdW": ["at once", "at once", "at once", "at once"], "HSE06-D3(BJ)": ["at once", "at once", "at once", "at once"]}}, "log10_share_of_sites_taken_if_it_did_not_react": {"r²SCAN+rVV10": [-8.4, -8.5, -8.4, -8.4], "rev-vdW-DF2": [-8.4, -8.4, -8.4, -8.4], "optB88-vdW": [-8.0, -8.1, -8.2, -8.2], "HSE06-D3(BJ)": [-8.2, -8.2, -8.3, -8.3], "spread": [0.4, 0.4, 0.2, 0.2]}}, "reactions": [{"equation": "C₂H₃O₂* + H₂ → AcOH + H*", "vibrations": "calculated", "over_its_transition_state_from_the_bound_molecule": {"log10_prefactor_per_second_at_250_C": 11.9, "arrhenius_activation_energy_eV_at_250_C": {"r²SCAN+rVV10": 0.9, "rev-vdW-DF2": 0.9, "optB88-vdW": 0.94, "HSE06-D3(BJ)": 0.97}, "log10_rate_constant_per_second": {"r²SCAN+rVV10": [1.2, 3.3, 4.6, 5.6], "rev-vdW-DF2": [1.1, 3.2, 4.6, 5.6], "optB88-vdW": [0.7, 2.9, 4.3, 5.4], "HSE06-D3(BJ)": [0.3, 2.6, 4.1, 5.1], "spread": [0.9, 0.7, 0.5, 0.5]}}, "log10_reverse_rate_constant_per_second": {"r²SCAN+rVV10": [10.4, 10.9, 11.3, 11.6], "rev-vdW-DF2": [9.5, 10.2, 10.7, 11.0], "optB88-vdW": [9.9, 10.5, 10.9, 11.3], "HSE06-D3(BJ)": [9.8, 10.4, 10.9, 11.2], "spread": [0.9, 0.7, 0.6, 0.6]}, "desorption_of_its_by_product": {"log10_prefactor_per_second_at_250_C": 17.4, "arrhenius_activation_energy_eV_at_250_C": {"r²SCAN+rVV10": 1.44, "rev-vdW-DF2": 0.92, "optB88-vdW": 1.17, "HSE06-D3(BJ)": 1.39}, "log10_rate_constant_per_second": {"r²SCAN+rVV10": [0.3, 3.6, 5.8, 7.4], "rev-vdW-DF2": [6.5, 8.6, 10.0, 11.0], "optB88-vdW": [3.5, 6.2, 8.0, 9.2], "HSE06-D3(BJ)": [0.8, 4.0, 6.2, 7.7], "spread": [6.2, 5.0, 4.2, 3.6]}}, "log10_chance_that_a_colliding_molecule_reacts_before_it_leaves": {"r²SCAN+rVV10": [-22.6, -17.8, -14.5, -12.2], "rev-vdW-DF2": [-15.5, -12.0, -9.7, -8.3], "optB88-vdW": [-19.0, -14.8, -12.0, -10.0], "HSE06-D3(BJ)": [-22.0, -17.3, -14.1, -11.8], "spread": [7.1, 5.8, 4.8, 3.9]}, "log10_rate_per_site_per_second": {"r²SCAN+rVV10": [-17.4, -12.6, -9.3, -7.0], "rev-vdW-DF2": [-10.3, -6.8, -4.6, -3.1], "optB88-vdW": [-13.7, -9.6, -6.8, -4.9], "HSE06-D3(BJ)": [-16.8, -12.1, -8.9, -6.6], "spread": [7.1, 5.8, 4.7, 3.9]}}]}, "run_times": ["r²SCAN+rVV10 relaxation in our DFT code, with the learned potential PET-MAD, given Zn for Co, choosing the steps, 5 runs (154 to 162 atoms): 471 to 1,426 s each on 16 vCPUs (AMD EPYC, Intel Xeon).", "r²SCAN+rVV10 single point in our DFT code, with a search for lower electronic states, 10 runs (154 to 162 atoms): 197 to 1,198 s each on 16 vCPUs (AMD EPYC, Intel Xeon).", "r²SCAN+rVV10 relaxation of a molecule in our DFT code, with the learned potential PET-MAD choosing the steps, 2 runs (2 to 8 atoms): 13 to 29 s each on 8 vCPUs (AMD EPYC, Intel Xeon).", "r²SCAN+rVV10 single point of a molecule in our DFT code, with a search for lower electronic states, 2 runs (2 to 8 atoms): 18 to 47 s each on 8 vCPUs (AMD EPYC, Intel Xeon).", "search for the step's paths with the learned potential PET-MAD and D3(BJ) (162 atoms): 7,624 s on 32 vCPUs (AMD EPYC).", "r²SCAN+rVV10 search for saddles and their ends in our DFT code, with the learned potential PET-MAD, given Zn for Co, choosing the steps (162 atoms): 5,913 s on 16 vCPUs (AMD EPYC).", "anneals by molecular dynamics, and relaxations with a learned potential, and not DFT (154 atoms): 51 s on one shared H100.", "rev-vdW-DF2 single point of a molecule in our DFT code, with a search for lower electronic states, 2 runs (2 to 8 atoms): 10 to 46 s each on 8 vCPUs (AMD EPYC, Intel Xeon).", "optB88-vdW single point of a molecule in our DFT code, with a search for lower electronic states, 2 runs (2 to 8 atoms): 10 to 42 s each on 8 vCPUs (AMD EPYC, Intel Xeon).", "HSE06-D3(BJ) single point of a molecule in our DFT code, with a search for lower electronic states, 2 runs (2 to 8 atoms): 9 to 53 s each on 8 vCPUs (AMD EPYC, Intel Xeon).", "rev-vdW-DF2 single point in our DFT code, with a search for lower electronic states (160 atoms): 178 s on 16 vCPUs (AMD EPYC).", "optB88-vdW single point in our DFT code, with a search for lower electronic states (160 atoms): 337 s on 16 vCPUs (Intel Xeon).", "HSE06-D3(BJ) single point in our DFT code, with a search for lower electronic states (160 atoms): 3,679 s on 16 vCPUs (Intel Xeon).", "rev-vdW-DF2 single points on 5 structures in our DFT code, with a search for lower electronic states (162 atoms): 710 s on 16 vCPUs (AMD EPYC).", "optB88-vdW single points on 5 structures in our DFT code, with a search for lower electronic states (162 atoms): 608 s on 16 vCPUs (AMD EPYC).", "HSE06-D3(BJ) single points on 5 structures in our DFT code, with a search for lower electronic states (162 atoms): 14,570 s on 16 vCPUs (Intel Xeon).", "r²SCAN+rVV10 force constants by finite differences in our DFT code, 6 runs (154 to 162 atoms): 633 to 5,692 s each on 16 vCPUs (AMD EPYC, Intel Xeon).", "r²SCAN+rVV10 force constants by finite differences in our DFT code, 2 runs (2 to 8 atoms): 25 to 205 s each on 8 vCPUs (AMD EPYC)."]}